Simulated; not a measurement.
{"formula": "LaInO3", "space_group": "Imma", "property": "Bader charges", "method": {"name": "r²SCAN, with Bader's analysis of the density", "program": "our DFT code", "known_error": "In our tests on over 100 crystals, our DFT code's and VASP's mean charges of an element differed by 0.01 e in the median, and by about 0.3 e at most, in perchlorates, where our DFT code's match a calculation with all the electrons."}, "notes": ["A Bader charge is not an oxidation state: in a salt it's usually smaller, and in an alloy it also counts how the atoms share the space.", "Our own script averages the atoms' charges, and gives any maximum of the density on a bond between two like atoms of a non-metal or metalloid to those atoms.", "The remaining notes are on the crystal's structure and ground state.", "The gap in r²SCAN is typically 20 to 30% too narrow, by our tests."], "structure": {"cell": {"a": 5.817, "b": 8.357, "c": 5.814}, "sites": [["La", "4e", 0, 0.25, 0.4788], ["In", "4a", 0, 0, 0], ["O", "4e", 0, 0.25, 0.8807], ["O", "8g", 0.25, 0.0697, 0.25]], "relaxed_in": "r²SCAN", "starting_structure": "a calculated one from the Alexandria database"}, "values": {"mean_charges_e": {"La": 2.14, "In": 1.95, "O": -1.36}, "mean_basin_volumes_Å3": {"La": 18.9, "In": 11.2, "O": 13.5}}, "ground_state": {"method": "r²SCAN", "program": "our DFT code", "energy_above_hull_meV_per_atom": 31, "magnetic_order": "none"}, "notes_on_the_results": {"notes": ["The remaining notes are on the crystal's structure and ground state.", "The crystal lies 31 meV per atom above another structure of this formula, a measured one (COD 2013696) in space group Pnma."]}, "run_times": {"this_property": ["Our DFT code, r²SCAN single point with Bader charges (10 atoms, 300 k-points): 17 s on 4 vCPUs (AMD EPYC)."]}}